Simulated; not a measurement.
{"formula": "BiCoSe", "space_group": "P2_13", "property": "point defect", "of": {"defect": "S on Se's site"}, "method": {"name": "r²SCAN supercell at one k-point, searched from several starting structures in PBEsol, corrected for its size, and set against HSE06's band edges", "program": "VASP 6.6.1, with our DFT code for the band edges and the permittivity, and pydefect 0.10.1 for the correction"}, "notes": ["Charges from +2 to −2 were calculated, in a supercell of 48 atoms whose images lie 10.6 Å apart. There, at one mean-value k-point, away from Γ, VASP relaxed 15 defect structures with PBEsol, and then, with r²SCAN, the best at each charge that the defect held. A relaxation stops, often at its first step in the second functional, once it is predicted to gain under 4 meV more in the first or 8 meV in the second, and that gain is counted. One that runs out of steps may have up to 50 meV left. The size correction (after Kumagai and Oba) uses a static permittivity of 35, from our DFT code's perturbation theory with r²SCAN. That functional gives this crystal a direct gap of only 0.54 eV, so the permittivity is a rough one, from a coarse k-mesh that avoids the points of high symmetry.", "An electron that might trap itself beside it wasn't sought. Only the nearest neighbours are listed, so longer bonds may be left out. HSE06 may make the gap of a non-magnetic compound of Co far too wide, as it does pyrite's by over 1 eV, so levels may lie nearer one edge or both than is given. The edges' error also passes into the formation energies of charged states, and of those with a shallow or localised carrier.", "The remaining notes are on the crystal's structure and ground state.", "Without spin–orbit coupling, the gap in r²SCAN of a compound of Pb, Bi or Po can be far wider than the real one, as it is in PbTe and Bi₂Te₃.", "With spin–orbit coupling a gap in r²SCAN is usually too narrow, so it needn't be nearer the real one than the gap without.", "r²SCAN puts the magnetic metals Cr, Fe and Co too low in energy beside many of their compounds, so this crystal's energy above the hull may be too high."], "caution": "Some of these results are doubtful; see the notes after them.", "values": {"host_band_gap_eV": 0.82, "stable_charges": [0], "transition_levels": [], "formation_energy_with_fermi_level_at_valence_band_top_eV": {"0": 0.2}, "formation_energy_with_fermi_level_in_mid_gap_eV": 0.2, "growth_for_these_energies": {"favours_the_defect": "most", "chemical_potentials_from_elements_at_0_K_eV": {"S": -1.02, "Se": -0.72}, "in_equilibrium_with": ["the phases into which the crystal would decompose, in its place", "elemental Bi", "elemental Co", "solid Bi₂Se₃ from the Materials Project", "solid CoS from our own calculations"]}}, "structure": {"cell": {"a": 6.133}, "sites": [["Bi", "4a", 0.3658, 0.3658, 0.3658], ["Co", "4a", 0.0172, 0.0172, 0.0172], ["Se", "4a", 0.6257, 0.6257, 0.6257]], "relaxed_in": "r²SCAN", "starting_structure": "a calculated one from the Alexandria database"}, "ground_state": {"method": "r²SCAN", "program": "our DFT code", "energy_above_hull_meV_per_atom": 115, "magnetic_order": "none"}, "notes_on_the_results": {"notes": ["Aligned by the mean electrostatic potential, HSE06's valence-band top lies 0.29 eV below r²SCAN's, and its conduction-band bottom 0.16 eV above r²SCAN's, whose gap is 0.37 eV with the supercell's settings. These values leave out spin–orbit coupling, which narrows the ground state's gap by 0.11 eV. Unless it is said below, a deep level stays put while those edges move, so its depth changes by that edge's shift.", "The defect is neutral at every Fermi level, with no level in the gap.", "At a charge of 0, it has 3 Co at 2.36 to 2.40 Å and 1 Bi at 2.70 Å, where Se had 3 Co at 2.45 Å and 1 Bi at 2.76 Å.", "These energies put the crystal 115 meV per atom above its competing phases of other formulas, so it is taken as level with them, which narrows the chemical potentials' range or fixes them.", "No growth is in equilibrium with so unstable a crystal. Its own atoms' chemical potentials are on average 0.12 eV higher than those that are used, and one element's may be many times that, which would shift the formation energies, but not the levels.", "The remaining notes are on the crystal's structure and ground state.", "Learned potentials relaxed some other structures of this formula and put them higher, and DFT didn't calculate them, so one may still be lower."], "on_the_method": {"known_error": "This sort of defect wasn't checked systematically, but donors' levels deeper than 0.1 eV were 0.4 eV from measured ones on average, and anion vacancies' 0.6 eV; formation energies were 0.5 eV off for Schottky and Frenkel pairs, nearly all in halides, and a like calculation of neutral oxygen vacancies was 0.8 eV off."}}, "run_times": {"this_property": ["Our DFT code, HSE06 single point with band energies (12 atoms, 54 k-points, bands at 3 k-points): 2.3 min on 16 vCPUs (Intel Xeon).", "Our DFT code, HSE06 single point (12 atoms, 54 k-points): 58 s on 16 vCPUs (Intel Xeon).", "Our DFT code, r²SCAN single point with band energies (12 atoms, 5×5×5 k-mesh, bands at 4 k-points): 24 s on 4 vCPUs (Intel Xeon).", "Our DFT code, r²SCAN DFPT permittivity and Born charges with their ground state (12 atoms, 32 k-points): 28 min on 4 vCPUs (Intel Xeon).", "Our DFT code, r²SCAN DFPT Γ-point phonons with their ground state (12 atoms, 32 k-points): 23 min on 16 vCPUs (Intel Xeon).", "pydefect, finite-size charge corrections, 12 runs: 2 to 3 s each on 4 vCPUs (AMD EPYC), summing to 27 s.", "Its runs, timed or not, include those on the perfect crystal, and any on an element, but not those behind its hull of competing phases."]}}